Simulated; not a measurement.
{"material": "ErAu₂ on GaN(000-1)", "family": "contacts to nitride semiconductors", "design": {"semiconductor": "GaN", "face": "(000-1)", "contact": "ErAu2"}, "name": "ErAu₂ on GaN(000-1)", "semiconductor": "GaN", "semiconductor_face": "(000-1)", "contact": "ErAu2", "contact_structure": "relaxed from COD 1510393", "contact_space_group": "I4/mmm", "spin": "none, so any magnetic order is left out", "terminating_element": null, "segregated_element": null, "method": "Periodic cells of alternating semiconductor and contact, each with two interfaces and its own orientation of the contact, which takes the strain. The learned potential PET-MAD chose each cell's endings and arrangement. Our DFT code then relaxed all but the semiconductor's middle in r²SCAN (PAW, 480 eV). A barrier joins r²SCAN's Fermi level to the bulk's HSE06 band edges through the electrostatic potential in that middle, with spin–orbit coupling in the valence edge. It is the named face's, and the interface energy is the mean of that face's and the opposite one's. The interface energy is against the bulk semiconductor and the strained contact, whose strain energy is the learned potential's, at the chemical potentials given, which are in the middle of any range that is left free, and against the pure element for any added atoms. That with no reservoir has each cell at the potentials that favour it least, of those that the two crystals allow. A relaxation has settled once its forces are under 0.12 eV/Å and the next step promises under 0.03 eV, or once they are under 0.35 eV/Å and two steps have gained under 0.03 eV.", "check_against_measurements": {"summary": "This method failed its comparison with measurements on such contacts. Against published electron barriers of 13 contacts on GaN and AlN, it was 1.16 eV off (root mean square), though studies of n-type and p-type layers differ by more than that among themselves. Within one study, the difference between two contacts was 1.00 eV off, which is worse than the 0.42 eV of predicting none. AlGaN₂, BN, most compounds and interface energies are unchecked. That comparison came before the search was made to favour stoichiometric faces, and a rerun of most of its cases was still worse than predicting none. The calculated gaps of GaN and AlN are 3.15 and 5.61 eV, against a measured 3.43 (Liu et al., MRS Proceedings) and 6.02 (Physical Review B 82, 075208, 2010). So these values are this method's, and aren't known to be a real contact's.", "properties": {}}, "known_limit": "Where our DFT code holds a lanthanide's 4f shell in the core, it uses pslibrary's PAW files with an added f projector. That projector was set by agreement with VASP, so a repeat in VASP isn't wholly independent.", "notes": ["on this polar face the barrier is rough, as the potential's slope in the semiconductor's middle is followed in a straight line to the face", "the 4f electrons of Er are held in the core, as for a trivalent atom", "every interface is clean and at 0 K; the search lets the outer 3 to 4 Å of each crystal mix, which for a reactive metal can take up most or all of the contact, as that may be only 11 Å thick", "the search is short and can miss the lowest arrangement, and the barriers have no image lowering or band bending", "the k-mesh is shifted to leave out the zone's centre, so states at a band's very edge aren't sampled; a negative barrier means that the Fermi level lies in the band, and its size is rough", "VASP supplied the band edges' small steps from the k-mesh to the true extrema, and the spin–orbit shift", "the learned potential was given Y in place of Er", "in choosing the cells, any more or less N than a stoichiometric face has was priced at whichever end of the semiconductor's range of chemical potentials favours it least", "the search could add or remove outer atoms, so the element that meets the contact needn't be the one that usually ends this face"], "caution": "Some of these results are doubtful; see the notes after them.", "electron_barrier_eV": 1.17, "hole_barrier_eV": 1.98, "hse06_band_gap_eV": 3.15, "interface_energy_J_per_m2": 0.97, "interface_energy_with_no_reservoir_J_per_m2": 1.56, "values_are": "means over the cells", "cells_without_a_result": 0, "barrier_standard_error_eV": 0.5, "barrier_standard_error_is": "from these cells' scatter", "chemical_potentials_against_the_elements_eV": {"Ga": -0.65, "N": -0.65, "Er": -1.45, "Au": -0.73}, "cells": [{"contact_face": "(001)", "contact_strains_percent": [6.0, 2.0], "area_angstrom2": 44.0, "formula": "Au18Er12Ga44N45", "electron_barrier_eV": 0.67, "hole_barrier_eV": 2.48, "interface_energy_J_per_m2": 1.58, "rough_electron_barrier_at_the_opposite_face_eV": 1.92, "depth_of_the_deepest_atom_whose_bonding_differs_from_the_bulks_angstrom": 5.2, "k_mesh": [6, 4, 1], "largest_force_eV_per_angstrom": 0.086, "relaxation_settled": true, "thickest_mixed_layer_angstrom": 0.1, "contact_atoms": 30, "contact_atoms_over_3.6_angstrom_from_the_semiconductors": 18, "structure_from_the_learned_potential": {"lattice_angstrom": [[4.783, 2.761, 0.0], [-6.377, 5.523, 0.0], [2.697, -1.098, 39.176]], "species": ["Au", "Au", "Au", "Au", "Au", "Au", "Er", "Er", "Ga", "Er", "Ga", "N", "N", "N", "Ga", "N", "N", "Ga", "Ga", "N", "Ga", "N", "N", "Ga", "Ga", "N", "N", "Ga", "Ga", "Ga", "Ga", "Ga", "Ga", "N", "N", "N", "N", "N", "Ga", "Ga", "Ga", "Ga", "Ga", "N", "N", "N", "N", "N", "Ga", "Ga", "Ga", "Ga", "Ga", "N", "N", "N", "N", "N", "Ga", "Ga", "Ga", "Ga", "Ga", "N", "N", "N", "N", "N", "Ga", "Ga", "Ga", "Ga", "Ga", "N", "N", "N", "N", "N", "Ga", "Ga", "Ga", "Ga", "Ga", "N", "N", "N", "N", "N", "Ga", "Ga", "Ga", "Ga", "Ga", "N", "N", "N", "N", "N", "Er", "Er", "Er", "Au", "Au", "Au", "Au", "Au", "Au", "Er", "Er", "Er", "Au", "Au", "Au", "Au", "Au", "Au", "Er", "Er", "Er"], "cartesian_positions_angstrom": [[3.219, 3.209, -16.27], [-4.182, 5.178, -16.31], [-0.772, 4.015, -16.238], [0.48, 5.808, -14.564], [1.253, 2.994, -14.297], [-1.381, 8.054, -14.195], [-1.506, 2.305, -13.75], [-3.364, 5.958, -13.459], [1.796, 3.183, -11.654], [0.167, 5.932, -11.663], [5.028, 3.167, -11.632], [3.436, 4.288, -11.616], [-2.59, 4.437, -11.708], [-4.377, 6.813, -11.53], [-1.363, 3.224, -10.7], [0.458, 4.024, -10.53], [-1.298, 7.13, -10.446], [-2.936, 6.025, -10.564], [0.235, 4.084, -8.55], [-1.562, 3.181, -8.799], [-1.37, 6.929, -8.481], [-3.142, 5.938, -8.667], [0.083, 5.834, -7.668], [-2.944, 4.162, -7.758], [3.26, 4.332, -7.687], [1.665, 3.11, -7.571], [-6.295, 5.879, -7.559], [-4.671, 6.802, -7.998], [-3.123, 5.424, -5.533], [-1.619, 2.775, -5.527], [-0.009, 5.56, -5.615], [0.03, 0.032, -5.528], [1.585, 2.834, -5.508], [-4.734, 6.467, -4.952], [-3.221, 3.625, -4.798], [-1.588, 6.465, -4.935], [3.211, 3.656, -4.852], [-0.018, 3.724, -4.915], [-4.783, 6.443, -2.917], [-3.188, 3.682, -2.917], [-1.594, 6.443, -2.917], [3.188, 3.682, -2.917], [0.0, 3.682, -2.917], [-3.188, 5.522, -2.277], [-1.594, 2.761, -2.277], [0.0, 5.522, -2.277], [0.0, 0.0, -2.277], [1.594, 2.761, -2.277], [-3.188, 5.522, -0.32], [-1.594, 2.761, -0.32], [0.0, 5.522, -0.32], [0.0, 0.0, -0.32], [1.594, 2.761, -0.32], [-4.783, 6.443, 0.32], [-3.188, 3.682, 0.32], [-1.594, 6.443, 0.32], [3.188, 3.682, 0.32], [0.0, 3.682, 0.32], [-4.783, 6.443, 2.277], [-3.188, 3.682, 2.277], [-1.594, 6.443, 2.277], [3.188, 3.682, 2.277], [0.0, 3.682, 2.277], [-3.188, 5.522, 2.917], [-1.594, 2.761, 2.917], [0.0, 5.522, 2.917], [0.0, 0.0, 2.917], [1.594, 2.761, 2.917], [-3.192, 5.526, 4.86], [-1.588, 2.758, 4.86], [-0.001, 5.522, 4.859], [-0.002, 0.01, 4.861], [1.6, 2.768, 4.861], [-4.786, 6.452, 5.515], [-3.185, 3.679, 5.499], [-1.597, 6.451, 5.499], [3.188, 3.684, 5.538], [0.004, 3.678, 5.516], [-3.183, 3.671, 7.428], [-1.604, 6.458, 7.428], [1.581, 0.946, 7.451], [0.012, 3.665, 7.452], [3.196, 3.691, 7.488], [-3.205, 5.521, 8.052], [-0.013, 5.515, 8.056], [-6.362, 5.521, 8.133], [-1.591, 2.782, 8.135], [1.607, 2.772, 8.164], [-3.251, 5.463, 9.948], [-0.088, 5.51, 9.952], [-6.332, 5.482, 10.075], [-1.608, 2.831, 10.077], [1.681, 2.816, 10.123], [-1.661, 6.382, 10.711], [-3.277, 3.666, 10.714], [3.284, 3.744, 10.786], [1.627, 0.954, 10.85], [0.045, 3.7, 10.851], [-0.114, 1.765, 12.486], [0.802, 5.294, 12.636], [-2.983, 6.3, 12.64], [-5.363, 4.868, 14.079], [-1.634, 3.952, 14.077], [2.237, 3.118, 14.092], [-0.253, 1.677, 15.574], [0.763, 5.35, 15.63], [-2.945, 6.248, 15.637], [-5.336, 4.889, 17.077], [-1.607, 3.955, 17.068], [2.114, 3.044, 17.073], [0.785, 5.349, 18.565], [-0.274, 1.663, 18.55], [-2.937, 6.263, 18.58], [-5.317, 4.884, 20.035], [-1.581, 3.976, 20.015], [2.092, 3.033, 20.037], [-0.321, 1.63, 21.544], [-2.917, 6.295, 21.587], [0.832, 5.366, 21.544]]}, "structure_relaxed_in_r2scan": {"lattice_angstrom": [[4.783, 2.761, 0.0], [-6.377, 5.523, 0.0], [2.783, -1.171, 38.896]], "species": ["Au", "Au", "Au", "Au", "Au", "Au", "Er", "Er", "Ga", "Er", "Ga", "N", "N", "N", "Ga", "N", "N", "Ga", "Ga", "N", "Ga", "N", "N", "Ga", "Ga", "N", "N", "Ga", "Ga", "Ga", "Ga", "Ga", "Ga", "N", "N", "N", "N", "N", "Ga", "Ga", "Ga", "Ga", "Ga", "N", "N", "N", "N", "N", "Ga", "Ga", "Ga", "Ga", "Ga", "N", "N", "N", "N", "N", "Ga", "Ga", "Ga", "Ga", "Ga", "N", "N", "N", "N", "N", "Ga", "Ga", "Ga", "Ga", "Ga", "N", "N", "N", "N", "N", "Ga", "Ga", "Ga", "Ga", "Ga", "N", "N", "N", "N", "N", "Ga", "Ga", "Ga", "Ga", "Ga", "N", "N", "N", "N", "N", "Er", "Er", "Er", "Au", "Au", "Au", "Au", "Au", "Au", "Er", "Er", "Er", "Au", "Au", "Au", "Au", "Au", "Au", "Er", "Er", "Er"], "cartesian_positions_angstrom": [[3.106, 3.244, -16.159], [-4.233, 5.32, -16.268], [-0.92, 4.076, -16.14], [0.469, 5.92, -14.59], [1.118, 3.19, -14.219], [-1.456, 8.067, -14.156], [-1.561, 2.395, -13.653], [-3.439, 5.991, -13.476], [1.779, 3.233, -11.629], [0.157, 5.953, -11.667], [5.02, 3.188, -11.631], [3.436, 4.311, -11.589], [-2.601, 4.438, -11.809], [-4.39, 6.862, -11.592], [-1.381, 3.265, -10.683], [0.434, 4.092, -10.524], [-1.268, 7.126, -10.48], [-2.935, 6.057, -10.644], [0.204, 4.09, -8.519], [-1.61, 3.226, -8.789], [-1.414, 6.915, -8.487], [-3.184, 5.957, -8.784], [0.056, 5.845, -7.667], [-3.022, 4.245, -7.784], [3.236, 4.366, -7.654], [1.649, 3.102, -7.577], [-6.317, 5.863, -7.568], [-4.695, 6.79, -8.017], [-3.126, 5.425, -5.573], [-1.6, 2.727, -5.518], [-0.002, 5.563, -5.605], [0.024, 0.022, -5.527], [1.584, 2.826, -5.506], [-4.75, 6.462, -4.926], [-3.2, 3.616, -4.8], [-1.579, 6.46, -4.908], [3.207, 3.619, -4.815], [-0.013, 3.72, -4.896], [-4.783, 6.443, -2.917], [-3.188, 3.682, -2.917], [-1.594, 6.443, -2.917], [3.188, 3.682, -2.917], [0.0, 3.682, -2.917], [-3.188, 5.522, -2.277], [-1.594, 2.761, -2.277], [0.0, 5.522, -2.277], [0.0, 0.0, -2.277], [1.594, 2.761, -2.277], [-3.188, 5.522, -0.32], [-1.594, 2.761, -0.32], [0.0, 5.522, -0.32], [0.0, 0.0, -0.32], [1.594, 2.761, -0.32], [-4.783, 6.443, 0.32], [-3.188, 3.682, 0.32], [-1.594, 6.443, 0.32], [3.188, 3.682, 0.32], [0.0, 3.682, 0.32], [-4.783, 6.443, 2.277], [-3.188, 3.682, 2.277], [-1.594, 6.443, 2.277], [3.188, 3.682, 2.277], [0.0, 3.682, 2.277], [-3.188, 5.522, 2.917], [-1.594, 2.761, 2.917], [0.0, 5.522, 2.917], [0.0, 0.0, 2.917], [1.594, 2.761, 2.917], [-3.195, 5.523, 4.866], [-1.592, 2.756, 4.868], [-0.004, 5.518, 4.866], [-0.004, 0.006, 4.867], [1.599, 2.765, 4.868], [-4.788, 6.449, 5.514], [-3.189, 3.677, 5.502], [-1.6, 6.446, 5.501], [3.189, 3.683, 5.536], [0.002, 3.675, 5.514], [-3.19, 3.667, 7.444], [-1.609, 6.451, 7.443], [1.581, 0.94, 7.464], [0.01, 3.662, 7.464], [3.196, 3.687, 7.501], [-3.21, 5.514, 8.059], [-0.019, 5.511, 8.057], [-6.362, 5.516, 8.128], [-1.593, 2.779, 8.127], [1.606, 2.769, 8.153], [-3.258, 5.457, 9.974], [-0.093, 5.499, 9.972], [-6.333, 5.476, 10.094], [-1.611, 2.825, 10.093], [1.679, 2.812, 10.14], [-1.675, 6.374, 10.711], [-3.289, 3.649, 10.708], [3.292, 3.744, 10.769], [1.622, 0.958, 10.845], [0.047, 3.69, 10.841], [-0.128, 1.758, 12.488], [0.784, 5.294, 12.633], [-2.991, 6.305, 12.642], [-5.371, 4.858, 13.982], [-1.654, 3.958, 13.966], [2.258, 3.139, 13.994], [-0.253, 1.671, 15.522], [0.796, 5.364, 15.572], [-2.922, 6.279, 15.594], [-5.317, 4.902, 16.976], [-1.585, 3.97, 16.948], [2.118, 3.054, 16.973], [0.808, 5.37, 18.413], [-0.276, 1.661, 18.407], [-2.927, 6.273, 18.446], [-5.338, 4.904, 19.918], [-1.552, 4.001, 19.851], [2.064, 3.018, 19.911], [-0.334, 1.652, 21.366], [-2.956, 6.295, 21.426], [0.842, 5.374, 21.337]]}}, {"contact_face": "(110)", "contact_strains_percent": [-5.6, -6.5], "area_angstrom2": 61.6, "formula": "Au30Er16Ga61N62", "electron_barrier_eV": 1.67, "hole_barrier_eV": 1.48, "interface_energy_J_per_m2": 0.37, "rough_electron_barrier_at_the_opposite_face_eV": 1.03, "k_mesh": [4, 4, 1], "largest_force_eV_per_angstrom": 0.076, "relaxation_settled": true, "thickest_mixed_layer_angstrom": 2.2, "contact_atoms": 46, "contact_atoms_over_3.6_angstrom_from_the_semiconductors": 31, "structure_from_the_learned_potential": {"lattice_angstrom": [[6.377, 5.523, 0.0], [-7.971, 2.761, 0.0], [2.258, -2.457, 39.881]], "species": ["Au", "Au", "Au", "Au", "Au", "Au", "Er", "Er", "Er", "Au", "Au", "Au", "Er", "Au", "Au", "Au", "Ga", "Er", "N", "Ga", "N", "Ga", "Ga", "Er", "N", "Ga", "N", "N", "Ga", "N", "Ga", "N", "Ga", "Ga", "N", "Ga", "N", "N", "N", "Ga", "Ga", "N", "Ga", "N", "Ga", "Ga", "Ga", "Ga", "Ga", "Ga", "Ga", "N", "N", "N", "N", "N", "N", "N", "Ga", "Ga", "Ga", "Ga", "Ga", "Ga", "Ga", "N", "N", "N", "N", "N", "N", "N", "Ga", "Ga", "Ga", "Ga", "Ga", "Ga", "Ga", "N", "N", "N", "N", "N", "N", "N", "Ga", "Ga", "Ga", "Ga", "Ga", "Ga", "Ga", "N", "N", "N", "N", "N", "N", "N", "Ga", "Ga", "Ga", "Ga", "Ga", "Ga", "Ga", "N", "N", "N", "N", "N", "N", "N", "Ga", "Ga", "Ga", "Ga", "Ga", "Ga", "Ga", "N", "N", "N", "N", "N", "N", "N", "Ga", "Ga", "Ga", "Ga", "Ga", "Ga", "N", "N", "N", "N", "N", "N", "N", "Er", "Er", "Er", "Er", "Au", "Au", "Au", "Au", "Au", "Au", "Er", "Er", "Er", "Au", "Au", "Au", "Au", "Au", "Au", "Er", "Er", "Er", "Au", "Au", "Au", "Au", "Au", "Au"], "cartesian_positions_angstrom": [[1.714, 4.8, -17.314], [1.85, 1.674, -17.403], [-3.009, 3.534, -17.124], [-1.065, 5.699, -17.28], [-2.487, 0.857, -16.376], [-0.043, -0.187, -15.736], [-5.202, 1.858, -15.966], [-0.33, 3.122, -15.794], [4.048, 3.336, -16.053], [-3.117, 3.186, -14.216], [1.998, 1.65, -14.468], [1.799, 6.19, -13.387], [-1.672, 0.583, -13.433], [-2.945, 5.792, -13.115], [-0.661, 7.551, -13.155], [0.093, 2.904, -12.706], [2.549, 3.787, -13.156], [-4.771, 2.895, -11.277], [-1.626, 0.881, -10.18], [0.047, -0.013, -10.732], [3.104, 3.686, -9.976], [-1.525, 2.727, -10.75], [-3.241, 5.613, -10.54], [-0.135, 5.451, -11.13], [1.569, 6.463, -10.107], [3.088, 5.484, -10.742], [-3.024, 3.748, -10.09], [-6.44, 3.761, -10.018], [1.36, 2.863, -10.393], [-1.684, 6.513, -9.953], [1.578, 6.457, -8.162], [3.176, 5.545, -7.476], [-3.176, 3.667, -8.111], [-6.371, 3.673, -8.074], [0.007, 5.508, -7.483], [-1.596, 6.448, -8.038], [1.588, 2.754, -7.43], [-1.579, 2.749, -7.495], [-4.773, 2.756, -7.48], [3.18, 3.69, -8.007], [-1.596, 0.905, -8.114], [-3.195, 5.506, -7.45], [0.012, 3.674, -8.149], [-7.98, 2.77, -7.452], [-4.778, 2.757, -5.515], [-3.188, 5.514, -5.49], [-1.589, 2.759, -5.514], [0.005, 5.516, -5.508], [-0.004, 0.004, -5.493], [1.588, 2.759, -5.479], [3.184, 5.533, -5.507], [-6.371, 3.674, -4.876], [3.188, 3.686, -4.879], [-3.186, 3.672, -4.88], [-1.592, 6.44, -4.88], [-1.598, 0.925, -4.878], [-0.006, 3.68, -4.875], [1.59, 6.443, -4.88], [-6.377, 3.682, -2.917], [3.188, 3.682, -2.917], [-3.188, 3.682, -2.917], [-1.594, 6.443, -2.917], [-1.594, 0.92, -2.917], [0.0, 3.682, -2.917], [1.594, 6.443, -2.917], [-4.783, 2.761, -2.277], [-3.188, 5.522, -2.277], [-1.594, 2.761, -2.277], [0.0, 5.522, -2.277], [0.0, 0.0, -2.277], [1.594, 2.761, -2.277], [3.188, 5.522, -2.277], [-4.783, 2.761, -0.32], [-3.188, 5.522, -0.32], [-1.594, 2.761, -0.32], [0.0, 5.522, -0.32], [0.0, 0.0, -0.32], [1.594, 2.761, -0.32], [3.188, 5.522, -0.32], [-6.377, 3.682, 0.32], [3.188, 3.682, 0.32], [-3.188, 3.682, 0.32], [-1.594, 6.443, 0.32], [-1.594, 0.92, 0.32], [0.0, 3.682, 0.32], [1.594, 6.443, 0.32], [-6.377, 3.682, 2.277], [3.188, 3.682, 2.277], [-3.188, 3.682, 2.277], [-1.594, 6.443, 2.277], [-1.594, 0.92, 2.277], [0.0, 3.682, 2.277], [1.594, 6.443, 2.277], [-4.783, 2.761, 2.917], [-3.188, 5.522, 2.917], [-1.594, 2.761, 2.917], [0.0, 5.522, 2.917], [0.0, 0.0, 2.917], [1.594, 2.761, 2.917], [3.188, 5.522, 2.917], [-4.781, 2.759, 4.871], [-3.184, 5.53, 4.87], [-1.587, 2.766, 4.866], [0.001, 5.526, 4.877], [-0.001, -0.003, 4.864], [1.59, 2.765, 4.868], [3.183, 5.529, 4.866], [-6.382, 3.682, 5.508], [3.186, 3.687, 5.509], [-3.184, 3.683, 5.507], [-1.598, 6.451, 5.507], [-1.594, 0.922, 5.506], [0.0, 3.679, 5.507], [1.6, 6.446, 5.509], [-1.593, 0.921, 7.441], [-3.183, 3.673, 7.448], [3.197, 3.694, 7.451], [-6.398, 3.692, 7.45], [0.011, 3.747, 7.471], [-1.543, 6.413, 7.471], [1.538, 6.421, 7.477], [-0.003, 5.524, 8.107], [-3.183, 5.522, 8.069], [-4.795, 2.77, 8.059], [1.597, 2.771, 8.088], [-1.573, 2.752, 8.102], [3.193, 5.545, 8.106], [6.355, 5.517, 8.119], [-3.18, 5.482, 9.983], [-4.839, 2.795, 9.968], [1.638, 2.784, 10.008], [-1.528, 2.802, 10.011], [3.15, 5.546, 10.021], [-1.619, 8.225, 10.038], [-3.168, 3.678, 10.645], [3.192, 3.704, 10.679], [-6.403, 3.66, 10.693], [1.793, 6.612, 10.851], [0.039, 3.391, 10.945], [-1.87, 6.557, 10.94], [-1.603, 0.931, 10.982], [0.003, 5.527, 11.527], [-3.274, 2.166, 12.286], [0.383, 1.73, 12.394], [4.471, 4.213, 12.442], [-5.133, 5.263, 14.444], [-1.763, 1.441, 14.662], [2.302, 5.318, 14.372], [-7.155, 3.448, 15.286], [-2.451, 4.366, 14.379], [-0.352, 6.318, 14.522], [-4.381, 2.462, 15.892], [0.107, 3.657, 15.828], [-2.951, 6.921, 16.182], [-5.339, 5.156, 17.243], [-1.861, 1.56, 17.449], [-0.245, 6.055, 17.69], [-7.209, 3.212, 18.168], [2.388, 5.195, 17.463], [-2.464, 4.319, 17.819], [0.612, 3.495, 19.446], [-4.284, 1.976, 19.442], [-2.111, 6.682, 20.019], [-4.578, 5.004, 19.834], [-1.34, 1.242, 20.101], [0.277, 5.819, 21.335], [-2.068, 3.816, 20.841], [-6.478, 3.294, 21.042], [3.003, 4.914, 20.807]]}, "structure_relaxed_in_r2scan": {"lattice_angstrom": [[6.377, 5.523, 0.0], [-7.971, 2.761, 0.0], [2.514, -2.57, 39.459]], "species": ["Au", "Au", "Au", "Au", "Au", "Au", "Er", "Er", "Er", "Au", "Au", "Au", "Er", "Au", "Au", "Au", "Ga", "Er", "N", "Ga", "N", "Ga", "Ga", "Er", "N", "Ga", "N", "N", "Ga", "N", "Ga", "N", "Ga", "Ga", "N", "Ga", "N", "N", "N", "Ga", "Ga", "N", "Ga", "N", "Ga", "Ga", "Ga", "Ga", "Ga", "Ga", "Ga", "N", "N", "N", "N", "N", "N", "N", "Ga", "Ga", "Ga", "Ga", "Ga", "Ga", "Ga", "N", "N", "N", "N", "N", "N", "N", "Ga", "Ga", "Ga", "Ga", "Ga", "Ga", "Ga", "N", "N", "N", "N", "N", "N", "N", "Ga", "Ga", "Ga", "Ga", "Ga", "Ga", "Ga", "N", "N", "N", "N", "N", "N", "N", "Ga", "Ga", "Ga", "Ga", "Ga", "Ga", "Ga", "N", "N", "N", "N", "N", "N", "N", "Ga", "Ga", "Ga", "Ga", "Ga", "Ga", "Ga", "N", "N", "N", "N", "N", "N", "N", "Ga", "Ga", "Ga", "Ga", "Ga", "Ga", "N", "N", "N", "N", "N", "N", "N", "Er", "Er", "Er", "Er", "Au", "Au", "Au", "Au", "Au", "Au", "Er", "Er", "Er", "Au", "Au", "Au", "Au", "Au", "Au", "Er", "Er", "Er", "Au", "Au", "Au", "Au", "Au", "Au"], "cartesian_positions_angstrom": [[1.602, 4.782, -17.174], [1.904, 1.594, -17.27], [-3.055, 3.573, -16.743], [-1.158, 5.653, -17.14], [-2.489, 0.884, -16.289], [-0.062, -0.235, -15.63], [-5.24, 1.764, -15.812], [-0.312, 3.026, -15.758], [4.002, 3.467, -16.131], [-3.052, 3.077, -13.923], [2.007, 1.584, -14.45], [1.853, 6.214, -13.234], [-1.627, 0.526, -13.386], [-2.972, 5.794, -13.166], [-0.619, 7.555, -13.076], [0.14, 2.914, -12.712], [2.522, 3.816, -13.317], [-4.865, 2.917, -11.171], [-1.669, 0.889, -10.236], [0.027, -0.01, -10.733], [3.087, 3.668, -9.994], [-1.714, 2.682, -11.011], [-3.259, 5.625, -10.644], [-0.193, 5.449, -11.102], [1.513, 6.467, -10.096], [3.034, 5.474, -10.732], [-3.04, 3.752, -10.118], [-6.497, 3.801, -9.98], [1.279, 2.916, -10.348], [-1.714, 6.511, -9.95], [1.574, 6.458, -8.158], [3.189, 5.547, -7.493], [-3.154, 3.677, -8.145], [-6.375, 3.686, -8.058], [0.006, 5.521, -7.465], [-1.603, 6.446, -8.05], [1.614, 2.759, -7.401], [-1.562, 2.754, -7.52], [-4.76, 2.766, -7.489], [3.193, 3.682, -8.039], [-1.595, 0.918, -8.166], [-3.188, 5.501, -7.447], [0.05, 3.688, -8.162], [-7.988, 2.775, -7.456], [-4.771, 2.76, -5.524], [-3.186, 5.512, -5.498], [-1.581, 2.76, -5.538], [0.009, 5.519, -5.51], [-0.006, 0.006, -5.502], [1.598, 2.763, -5.475], [3.193, 5.537, -5.523], [-6.369, 3.674, -4.871], [3.198, 3.694, -4.871], [-3.177, 3.672, -4.879], [-1.59, 6.443, -4.876], [-1.594, 0.929, -4.876], [-0.003, 3.682, -4.869], [1.599, 6.445, -4.878], [-6.377, 3.682, -2.917], [3.188, 3.682, -2.917], [-3.188, 3.682, -2.917], [-1.594, 6.443, -2.917], [-1.594, 0.92, -2.917], [0.0, 3.682, -2.917], [1.594, 6.443, -2.917], [-4.783, 2.761, -2.277], [-3.188, 5.522, -2.277], [-1.594, 2.761, -2.277], [0.0, 5.522, -2.277], [0.0, 0.0, -2.277], [1.594, 2.761, -2.277], [3.188, 5.522, -2.277], [-4.783, 2.761, -0.32], [-3.188, 5.522, -0.32], [-1.594, 2.761, -0.32], [0.0, 5.522, -0.32], [0.0, 0.0, -0.32], [1.594, 2.761, -0.32], [3.188, 5.522, -0.32], [-6.377, 3.682, 0.32], [3.188, 3.682, 0.32], [-3.188, 3.682, 0.32], [-1.594, 6.443, 0.32], [-1.594, 0.92, 0.32], [0.0, 3.682, 0.32], [1.594, 6.443, 0.32], [-6.377, 3.682, 2.277], [3.188, 3.682, 2.277], [-3.188, 3.682, 2.277], [-1.594, 6.443, 2.277], [-1.594, 0.92, 2.277], [0.0, 3.682, 2.277], [1.594, 6.443, 2.277], [-4.783, 2.761, 2.917], [-3.188, 5.522, 2.917], [-1.594, 2.761, 2.917], [0.0, 5.522, 2.917], [0.0, 0.0, 2.917], [1.594, 2.761, 2.917], [3.188, 5.522, 2.917], [-4.778, 2.759, 4.879], [-3.181, 5.529, 4.877], [-1.584, 2.765, 4.873], [0.004, 5.525, 4.884], [0.002, -0.003, 4.871], [1.593, 2.764, 4.875], [3.187, 5.528, 4.874], [-6.378, 3.684, 5.513], [3.19, 3.686, 5.514], [-3.18, 3.683, 5.512], [-1.595, 6.451, 5.506], [-1.59, 0.922, 5.51], [0.004, 3.677, 5.506], [1.604, 6.447, 5.506], [-1.585, 0.922, 7.453], [-3.175, 3.675, 7.464], [3.206, 3.692, 7.466], [-6.391, 3.694, 7.463], [0.021, 3.746, 7.482], [-1.537, 6.412, 7.482], [1.543, 6.422, 7.485], [0.004, 5.524, 8.107], [-3.173, 5.522, 8.085], [-4.79, 2.77, 8.068], [1.607, 2.773, 8.107], [-1.562, 2.752, 8.109], [3.199, 5.547, 8.106], [6.364, 5.517, 8.126], [-3.16, 5.478, 10.012], [-4.841, 2.794, 9.983], [1.657, 2.8, 10.039], [-1.507, 2.821, 10.024], [3.142, 5.543, 10.026], [-1.595, 8.212, 10.052], [-3.162, 3.667, 10.652], [3.224, 3.713, 10.694], [-6.398, 3.67, 10.718], [1.775, 6.602, 10.863], [0.054, 3.424, 10.976], [-1.828, 6.542, 10.969], [-1.592, 0.929, 11.001], [0.024, 5.528, 11.593], [-3.244, 2.14, 12.236], [0.367, 1.728, 12.369], [4.504, 4.286, 12.411], [-5.255, 5.431, 14.255], [-1.811, 1.368, 14.592], [2.145, 5.422, 14.23], [-7.16, 3.55, 15.292], [-2.593, 4.417, 14.328], [-0.496, 6.413, 14.456], [-4.411, 2.508, 15.792], [-0.071, 3.7, 15.671], [-2.88, 7.001, 16.152], [-5.484, 5.207, 17.015], [-1.81, 1.635, 17.372], [-0.254, 5.97, 17.64], [-7.237, 3.143, 18.066], [2.396, 5.266, 17.239], [-2.585, 4.364, 17.555], [0.63, 3.414, 19.264], [-4.262, 1.835, 19.313], [-2.153, 6.623, 19.897], [-4.591, 4.923, 19.565], [-1.327, 1.147, 20.038], [0.294, 5.702, 21.063], [-2.062, 3.775, 20.45], [-6.46, 3.174, 20.81], [3.009, 4.794, 20.623]]}}], "notes_on_the_results": {"notes": ["in 1 of its 2 cells the two crystals have mixed, so the interface isn't abrupt: the barrier there is that of the mixed layer found, and not of the contact's own crystal and face, and the interface energy includes the heat of that reaction, as far as this thin cell and short search let it go", "the search could add or remove atoms at the chemical potentials given, as if from a reservoir, and the interface energy includes what that gained; had the two crystals been their only source, with pure elements left over, the same cells would give 1.56 J/m², or less if those elements reacted in turn", "in cell 2 the thin contact has sheared, changed its structure or lost its order, as most atoms in its middle have left its crystal's sites, and the interface energy includes what that gained"]}, "run_times": ["structure search with the learned potential PET-MAD, 2 runs (119 to 169 atoms): 596 to 1,106 s each on 16 vCPUs (AMD EPYC).", "r²SCAN relaxation in our DFT code, 2 runs (119 to 169 atoms): 369 to 531 s each on 16 vCPUs (AMD EPYC, Intel Xeon).", "r²SCAN single point in our DFT code (119 atoms): 651 s on 16 vCPUs (AMD EPYC).", "r²SCAN single point in our DFT code (169 atoms): 301 s on 16 vCPUs (AMD EPYC)."]}